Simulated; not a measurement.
{"formula": "Tb4Rh7Sb6", "space_group": "Im-3m", "property": "plasma frequency and Fermi velocity", "method": {"name": "r²SCAN", "program": "Our DFT code and BoltzTraP2 26.3.1", "known_error": "In our tests on 28 metals, its plasma frequencies missed the measured ones by 13% in the median and were mostly too high, most of all in the magnets Fe and FeSn, at 1.7 and 2.6 times the measured."}, "notes": ["BoltzTraP2 interpolated the bands from 72 irreducible k-points. The sums over the Fermi surface are at 300 K, without spin–orbit coupling. The plasma frequency is Drude's, unscreened. All electrons are taken to have one mean free path λ, which isn't calculated. Correlations that make electrons heavier are left out.", "The remaining notes are on the crystal's structure and ground state.", "Tb is calculated as trivalent, with its 4f electrons held in the core, so their moment and levels are left out. Its PAW file is pslibrary's, regenerated with an added f projector that was set by agreement with VASP.", "The ground state's values with spin–orbit coupling are our DFT code's without it, plus the changes that VASP finds in r²SCAN, since our DFT code can't add it with our PAW files that hold 4f electrons in the core."], "values": {"plasma_frequency_eV": 2.53, "rms_fermi_velocity_1e5_m_per_s": 3.25, "resistivity_times_mean_free_path_1e-16_ohm_m2": 25.4}, "structure": {"cell": {"a": 8.75}, "sites": [["Tb", "8c", 0.25, 0.25, 0.25], ["Rh", "2a", 0, 0, 0], ["Rh", "12d", 0.25, 0, 0.5], ["Sb", "12e", 0.3184, 0, 0]], "relaxed_in": "r²SCAN", "starting_structure": "a calculated one from the Materials Project"}, "ground_state": {"method": "r²SCAN", "program": "our DFT code", "energy_above_hull_meV_per_atom": 0, "magnetic_order_without_4f_moments": "none"}, "notes_on_the_results": {"notes": ["On their own k-mesh, these sums have 0.46 states per eV and atom at the Fermi level."]}, "run_times": {"this_property": ["Our DFT code, r²SCAN single point with band energies (17 atoms, 6×6×6 k-mesh, bands at 16 k-points): 24 s on 4 vCPUs (AMD EPYC).", "Our DFT code, r²SCAN single point with band energies, 4 runs (17 atoms, 6×6×6 k-mesh): from 11 s (bands at 35 k-points) to 38 s (bands at 320 k-points) on 16 vCPUs (AMD EPYC), summing to 90 s.", "BoltzTraP2, band interpolation and Boltzmann transport, 3 runs (17 atoms, 6 bands): from 4 s (16 irreducible k-points) to 4 s (72 irreducible k-points) on 4 vCPUs (AMD EPYC), summing to 12 s.", "Together these used 26 vCPU-minutes."]}}